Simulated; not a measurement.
{"material": "amorphous SiO₂/largely crystalline HfO₂ with an oxide layer of 75% Y and 25% Eu", "family": "dipole layers between amorphous silica and largely crystalline hafnia", "design": {"dopant": "Y", "codopant": "Eu", "share": 25}, "added_cations_1e14_per_cm2": {"Eu": 1.81, "Y": 5.44}, "method": "Learned potentials made this structure. NEP89 quenched the two films, and PET-MAD relaxed them, and then, with every mass set to 25 u, melted the middle of the stack at 5000 K, held it at 3200 K for 4.5 ps, cooled it to 1400 K in 9 ps and then to 100 K, and relaxed it. r²SCAN in VASP at 420 eV (PAW, Γ point, dipole correction) then relaxed it for up to 12 steps, towards 0.12 eV/Å. Atoms tagged 0 stayed where the potentials put them, and those tagged 2 moved as one body. A threshold shift is the vacuum step of a blank, which is the same stack with a layer of HfO₂, less this stack's. The learned potential is poor for open 4f shells, so it melted Y in place of Eu, and only the DFT relaxation tells the two apart. There Eu is trivalent, with its 4f electrons held in the core, so their levels are left out of the gap. Our DFT code has no PAW file of Eu, Gd or Yb with 4f in the core, so VASP calculated these cells. The undoped ones are our DFT code's.", "check_against_measurements": "This method missed its check: for six elements, differences between mean shifts were 0.32 V off, where 0.25 was allowed and predicting no change gives 0.44. That supports a large change's direction, and not its size. The other quantities are unchecked. No measured shift was compared for Eu. Measured with Y alone, in other stacks: −0.14 V for 0.1 nm of its oxide, and −0.22 V for 0.7 nm (Zheng et al., IEEE Transactions on Electron Devices, 2022).", "limits": "There is no silicon channel, gate metal or fixed charge, and the layer was put at the interface by hand. The potentials have no explicit long-range electrostatics. PET-MAD's energies favour large dipoles more than r²SCAN's do, so it probably exaggerates differences between layers. The slab's free faces can set its gap. The melt's height is fixed by an assumed volume for each oxide, which the added thickness mostly repeats.", "note": "This is one small glass. Its step scatters from glass to glass by 0.6 to 1.2 V, depending on the layer, so only the mean of many is a prediction. A state's shares are of its weight inside VASP's PAW spheres, and another division would give other shares.", "zero_of_the_shifts": "The blank only adds HfO₂ to HfO₂, which should shift nothing, yet its vacuum step lies 0.26 ± 0.05 V from that of the stack with no layer, for an unknown cause. So the zero of these shifts is unsure by about that much, and those from the blank were mostly more negative than the measured ones.", "threshold_shift_of_all_cells_V": {"mean": -0.601, "standard_error": 0.073, "cells": 128, "mean_from_the_stack_with_no_layer": -0.336}, "r2SCAN": {"vacuum_step_hafnia_less_silica_eV": -0.106, "slab_gap_eV": 3.694, "highest_filled_state_shares": {"Si": 0.0, "O": 0.9, "Hf": 0.1, "Y": 0.0, "Eu": 0.0}, "lowest_empty_state_shares": {"Si": 0.11, "O": 0.35, "Hf": 0.01, "Y": 0.13, "Eu": 0.4}, "threshold_shift_V": -1.826, "largest_force_left_eV_per_angstrom": 0.106, "dopants": {"Eu": {"effective_coordination_number": 4.67, "oxygen_bond_angstrom": 2.335, "share_of_its_oxygens_on_Si": 0.89, "share_of_its_oxygens_on_Hf": 0.11}, "Y": {"effective_coordination_number": 5.6, "oxygen_bond_angstrom": 2.304, "share_of_its_oxygens_on_Si": 0.63, "share_of_its_oxygens_on_Hf": 0.48}}, "Si_O_Si_bridges": 39, "oxygens_on_one_Si": 18, "O_O_bonds": 0}, "structure_from_the_learned_potentials": {"cell_angstrom": [10.5, 10.5, 29.0], "elements": "Si O O O O Si Si O O O Si O Si O O Si Si O Si Si O O O O O O O Si O O Si O O O O O O O Si O Si Si O O Si O Si O O O O Si O O O O Si O O O Si O O Si O O Si O O Si Si Si O Hf Hf O O O O O O O O Hf O Hf O O O O O Hf O Hf O Hf O O O O O Hf Hf O O Hf Hf O O O O O Hf Hf O O O O Hf Hf O O O O Hf Hf O O O O Hf Hf O O Hf Hf O Hf Hf O O O Hf O O Y Eu O Y O Eu Y O O O Y O O O O O O Y Y", "tags": "00000101101101110010101010110010110000110110010101101101111000011010010022122212111111222121212112212111221211122211112212211211122222211221221111111111111111111111", "positions_angstrom": [[2.89, 8.423, 5.748], [7.888, 6.806, 6.096], [8.286, 2.009, 7.075], [9.665, 8.575, 5.6], [4.387, 8.602, 5.173], [6.5, 1.592, 15.031], [6.776, 9.222, 8.63], [4.181, 3.625, 9.658], [3.239, 3.204, 12.914], [8.072, 8.752, 7.766], [1.213, 0.16, 14.88], [1.3, 3.639, 15.82], [1.938, 3.24, 6.815], [7.089, 0.027, 9.544], [8.567, 8.219, 13.628], [8.181, 5.237, 9.644], [1.843, 8.073, 8.289], [3.144, 2.26, 6.336], [9.606, 8.29, 14.884], [1.388, 6.0, 6.29], [8.029, 1.504, 11.561], [4.971, 0.527, 5.583], [0.673, 10.169, 10.664], [1.742, 9.541, 5.391], [8.639, 3.784, 10.111], [8.966, 5.626, 8.285], [8.495, 6.486, 10.773], [8.948, 2.833, 11.402], [0.643, 9.047, 7.748], [0.4, 2.81, 6.511], [0.617, 1.171, 10.056], [2.182, 4.626, 6.052], [6.426, 8.105, 9.761], [8.921, 3.788, 12.688], [7.006, 9.18, 5.338], [5.868, 2.868, 6.027], [1.496, 6.551, 7.822], [10.315, 5.756, 5.992], [1.562, 8.883, 11.265], [6.565, 5.512, 9.89], [8.16, 8.385, 6.172], [6.734, 0.722, 10.987], [6.051, 10.252, 12.071], [10.125, 0.452, 6.12], [8.85, 5.644, 6.661], [2.183, 1.766, 10.173], [0.329, 9.528, 6.21], [2.124, 8.213, 9.858], [4.987, 1.571, 8.087], [10.399, 2.192, 11.092], [3.291, 5.749, 13.114], [9.874, 1.693, 7.092], [0.484, 9.193, 14.613], [5.775, 1.992, 10.571], [2.157, 7.042, 5.313], [6.202, 6.929, 12.213], [6.799, 6.894, 10.745], [2.077, 4.417, 10.948], [0.77, 7.715, 12.086], [5.635, 9.435, 7.503], [4.702, 1.822, 6.494], [6.578, 3.609, 8.389], [3.113, 8.473, 7.365], [2.315, 4.531, 12.594], [1.229, 1.186, 13.607], [1.97, 3.516, 8.4], [2.591, 3.344, 9.855], [10.328, 1.296, 8.577], [8.047, 4.34, 6.197], [5.418, 2.712, 9.168], [7.188, 3.207, 6.919], [5.518, 9.542, 5.89], [3.503, 2.209, 21.999], [0.002, 0.739, 23.393], [0.366, 5.28, 16.338], [6.998, 2.209, 22.004], [5.247, 4.696, 23.769], [5.253, 7.138, 23.82], [5.241, 8.818, 20.201], [5.254, 9.946, 23.766], [2.738, 9.42, 12.274], [6.112, 2.534, 16.3], [8.686, 9.143, 19.93], [3.639, 10.046, 19.597], [6.755, 8.913, 17.909], [10.338, 4.938, 19.7], [10.499, 4.737, 21.812], [10.497, 7.46, 22.007], [0.008, 9.988, 21.808], [10.055, 1.178, 18.606], [1.755, 9.943, 23.763], [1.743, 7.625, 18.198], [3.5, 4.738, 21.814], [3.571, 4.691, 19.683], [0.0, 2.212, 22.006], [6.91, 5.074, 19.76], [1.854, 8.768, 20.115], [3.5, 7.458, 22.01], [8.748, 4.696, 23.768], [6.835, 3.877, 18.18], [7.005, 7.456, 22.001], [5.102, 9.317, 16.763], [8.676, 7.695, 18.206], [1.939, 6.828, 16.277], [1.754, 1.885, 23.816], [3.503, 0.739, 23.391], [5.486, 2.246, 18.422], [8.746, 7.141, 23.827], [0.106, 8.946, 18.155], [3.513, 8.647, 17.931], [8.772, 3.793, 20.226], [3.506, 9.983, 21.809], [7.001, 5.99, 23.396], [8.749, 3.326, 22.294], [5.343, 3.488, 20.21], [2.018, 0.73, 19.354], [5.14, 5.924, 19.466], [10.375, 6.493, 17.992], [6.999, 0.741, 23.395], [8.75, 8.576, 22.292], [8.553, 6.352, 19.752], [1.748, 4.693, 23.768], [8.754, 9.949, 23.76], [4.497, 0.47, 17.654], [7.299, 4.566, 16.33], [1.75, 8.574, 22.292], [10.498, 4.015, 17.97], [5.177, 0.88, 19.993], [6.174, 10.467, 15.282], [5.248, 1.89, 23.822], [5.25, 3.329, 22.294], [5.253, 8.574, 22.293], [1.744, 7.135, 23.822], [7.001, 9.986, 21.811], [10.496, 5.989, 23.398], [6.779, 10.058, 19.715], [1.609, 3.623, 20.134], [1.751, 3.327, 22.292], [3.498, 5.988, 23.399], [9.148, 4.381, 15.571], [8.748, 1.889, 23.821], [7.002, 4.734, 21.813], [0.257, 10.217, 19.692], [0.389, 0.974, 16.016], [5.583, 2.118, 13.766], [9.807, 6.212, 12.714], [3.432, 0.961, 13.126], [8.168, 1.638, 15.017], [8.816, 0.512, 16.959], [3.637, 3.276, 18.22], [5.207, 4.372, 13.214], [10.262, 2.817, 14.4], [0.844, 4.671, 13.239], [2.061, 6.024, 19.287], [10.19, 6.761, 14.861], [2.658, 7.775, 14.345], [8.877, 8.817, 16.217], [2.788, 10.24, 15.0], [7.235, 1.035, 18.417], [4.724, 8.229, 15.0], [6.114, 5.068, 14.871], [7.621, 6.303, 17.202], [1.464, 2.425, 17.972], [6.404, 8.724, 13.601]]}, "structure_after_r2SCAN": {"cell_angstrom": [10.5, 10.5, 29.0], "elements": "Si O O O O Si Si O O O Si O Si O O Si Si O Si Si O O O O O O O Si O O Si O O O O O O O Si O Si Si O O Si O Si O O O O Si O O O O Si O O O Si O O Si O O Si O O Si Si Si O Hf Hf O O O O O O O O Hf O Hf O O O O O Hf O Hf O Hf O O O O O Hf Hf O O Hf Hf O O O O O Hf Hf O O O O Hf Hf O O O O Hf Hf O O O O Hf Hf O O Hf Hf O Hf Hf O O O Hf O O Y Eu O Y O Eu Y O O O Y O O O O O O Y Y", "tags": "00000101101101110010101010110010110000110110010101101101111000011010010022122212111111222121212112212111221211122211112212211211122222211221221111111111111111111111", "positions_angstrom": [[2.89, 8.423, 5.748], [7.888, 6.806, 6.096], [8.286, 2.009, 7.075], [9.665, 8.575, 5.6], [4.387, 8.602, 5.173], [6.647, 1.895, 14.758], [6.776, 9.222, 8.63], [4.196, 3.669, 9.622], [3.39, 3.424, 12.741], [8.072, 8.752, 7.766], [1.377, 0.423, 14.649], [1.447, 3.961, 15.628], [1.938, 3.24, 6.815], [7.096, 0.022, 9.535], [8.726, 8.412, 13.277], [8.192, 5.22, 9.64], [1.843, 8.073, 8.289], [3.144, 2.26, 6.336], [9.731, 8.586, 14.557], [1.388, 6.0, 6.29], [8.072, 1.531, 11.494], [4.971, 0.527, 5.583], [0.722, 10.199, 10.614], [1.742, 9.541, 5.391], [8.653, 3.746, 10.006], [8.966, 5.626, 8.285], [8.53, 6.514, 10.704], [8.985, 2.863, 11.337], [0.643, 9.047, 7.748], [0.4, 2.81, 6.511], [0.661, 1.204, 10.042], [2.182, 4.626, 6.052], [6.42, 8.069, 9.703], [8.98, 3.902, 12.549], [7.006, 9.18, 5.338], [5.868, 2.868, 6.027], [1.496, 6.551, 7.822], [10.315, 5.756, 5.992], [1.641, 8.946, 11.216], [6.578, 5.471, 9.983], [8.16, 8.385, 6.172], [6.757, 0.77, 10.954], [6.023, 10.331, 12.022], [10.125, 0.452, 6.12], [8.85, 5.644, 6.661], [2.229, 1.817, 10.18], [0.329, 9.528, 6.21], [2.178, 8.234, 9.829], [4.987, 1.571, 8.087], [10.441, 2.236, 11.056], [3.375, 5.977, 12.915], [9.874, 1.693, 7.092], [0.59, 9.5, 14.332], [5.772, 2.014, 10.543], [2.157, 7.042, 5.313], [6.272, 7.017, 12.187], [6.848, 6.922, 10.725], [2.092, 4.552, 10.84], [0.883, 7.78, 12.05], [5.635, 9.435, 7.503], [4.702, 1.822, 6.494], [6.578, 3.609, 8.389], [3.113, 8.473, 7.365], [2.421, 4.72, 12.468], [1.45, 1.445, 13.384], [1.97, 3.516, 8.4], [2.608, 3.401, 9.847], [10.328, 1.296, 8.577], [8.047, 4.34, 6.197], [5.41, 2.73, 9.152], [7.188, 3.207, 6.919], [5.518, 9.542, 5.89], [3.588, 2.665, 21.617], [0.087, 1.194, 23.01], [0.504, 5.621, 16.086], [7.084, 2.664, 21.622], [5.333, 5.152, 23.387], [5.339, 7.593, 23.438], [5.31, 9.254, 19.825], [5.34, 10.401, 23.383], [2.848, 9.509, 12.153], [6.196, 2.895, 15.959], [8.772, 9.575, 19.551], [3.724, 10.485, 19.253], [6.84, 9.287, 17.567], [10.405, 5.392, 19.368], [10.585, 5.192, 21.43], [10.582, 7.916, 21.625], [0.093, 10.443, 21.426], [10.142, 1.595, 18.304], [1.84, 10.398, 23.381], [1.805, 8.042, 17.883], [3.585, 5.193, 21.431], [3.692, 5.129, 19.313], [0.086, 2.667, 21.624], [7.008, 5.476, 19.378], [1.903, 9.177, 19.744], [3.586, 7.913, 21.627], [8.834, 5.152, 23.385], [6.959, 4.212, 17.851], [7.09, 7.912, 21.618], [5.133, 9.674, 16.476], [8.746, 8.073, 17.878], [2.055, 7.138, 16.02], [1.84, 2.34, 23.433], [3.588, 1.194, 23.008], [5.58, 2.646, 18.086], [8.832, 7.596, 23.445], [0.144, 9.392, 17.754], [3.555, 9.055, 17.615], [8.855, 4.238, 19.858], [3.592, 10.438, 21.426], [7.086, 6.446, 23.014], [8.834, 3.782, 21.912], [5.442, 3.931, 19.843], [2.092, 1.13, 19.049], [5.251, 6.332, 19.034], [10.47, 6.911, 17.689], [7.085, 1.196, 23.012], [8.835, 9.032, 21.91], [8.637, 6.791, 19.437], [1.833, 5.148, 23.386], [8.84, 10.405, 23.378], [4.584, 0.847, 17.36], [7.464, 4.881, 16.032], [1.835, 9.029, 21.909], [10.545, 4.423, 17.672], [5.271, 1.31, 19.654], [6.212, 10.794, 14.993], [5.334, 2.345, 23.44], [5.335, 3.784, 21.912], [5.339, 9.03, 21.911], [1.83, 7.59, 23.439], [7.086, 10.442, 21.429], [10.581, 6.444, 23.015], [6.853, 10.47, 19.355], [1.706, 4.063, 19.769], [1.837, 3.782, 21.91], [3.583, 6.444, 23.017], [9.306, 4.741, 15.23], [8.834, 2.345, 23.439], [7.087, 5.19, 21.43], [0.335, 10.617, 19.342], [0.528, 1.258, 15.751], [5.834, 2.414, 13.43], [9.858, 6.299, 12.647], [3.704, 1.135, 12.916], [8.311, 1.904, 14.812], [8.954, 0.775, 16.708], [3.756, 3.686, 17.884], [5.39, 4.684, 12.92], [10.439, 3.041, 14.252], [0.953, 4.848, 13.122], [2.172, 6.45, 18.941], [10.321, 7.073, 14.662], [2.773, 7.995, 14.09], [8.878, 9.111, 15.817], [2.933, 10.454, 14.832], [7.319, 1.41, 18.048], [4.834, 8.469, 14.808], [6.322, 5.452, 14.592], [7.756, 6.598, 16.936], [1.572, 2.853, 17.742], [6.563, 8.853, 13.547]]}, "run_times": ["melt and quench of 2 cells with the learned potential PET-MAD, 64 runs (164 atoms): 2,312 to 5,777 s each on 4 vCPUs (AMD EPYC, Intel Xeon).", "r²SCAN relaxation in VASP, 128 runs (164 atoms): 1,114 to 4,416 s each on 16 vCPUs (AMD EPYC, Intel Xeon).", "HSE06 single point in VASP, 4 runs (164 atoms): 1,417 to 2,151 s each on 16 vCPUs (AMD EPYC)."]}